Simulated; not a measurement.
{"formula": "ZnC4O4·2H2O", "space_group": "C2/c", "property": "infrared spectrum", "method": {"name": "r²SCAN, from the harmonic vibrations at Γ and the Born charges", "program": "dft", "known_error": "In our tests of r²SCAN on 200 measured infrared and Raman lines of 41 crystals, half of the frequencies were within 1.6% and nine in ten within 7%, soft ones worst, but no intensity was compared with a measurement."}, "notes": ["By symmetry, the optical modes are 21Ag + 21Bg, seen in Raman spectra alone; and 23Au + 22Bu, seen in infrared spectra alone.", "Only a few kinds of bond are examined in naming a mode's motion, so it may also stretch others.", "The lines are at their harmonic, transverse frequencies. Stability away from Γ wasn't calculated. Intensities are areas, averaged over directions and for a mole of the formula as it's written. A relative one has the largest as 100, and is null where symmetry forbids the line. Brackets give the direction of the field that is absorbed. Only the main shares of the kinetic energy are given.", "Harmonic stretches of bonds to H lie several per cent above the real ones.", "The remaining notes are on the crystal's structure and ground state.", "The gap in r²SCAN is typically 20 to 30% too narrow, by our tests."], "values": {"infrared_active_lines": 45, "strongest_line_cm-1": 3528, "its_intensity_km_per_mol": 2409, "total_intensity_km_per_mol": 11729, "highest_polar_longitudinal_frequency_cm-1": 3564, "lines": [{"frequency_cm-1": 66, "symmetry": "Ag", "relative_intensity": null, "raman_active": true, "kinetic_energy": "O 85%"}, {"frequency_cm-1": 70, "symmetry": "Bg", "relative_intensity": null, "raman_active": true, "kinetic_energy": "O 76%, C 22%"}, {"frequency_cm-1": 80, "symmetry": "Bu (⊥ b)", "relative_intensity": 0, "raman_active": false, "kinetic_energy": "O 51%, Zn 44%"}, {"frequency_cm-1": 93, "symmetry": "Au (∥ b)", "relative_intensity": 0, "raman_active": false, "kinetic_energy": "O 60%, Zn 24%"}, {"frequency_cm-1": 101, "symmetry": "Au (∥ b)", "relative_intensity": 0, "raman_active": false, "kinetic_energy": "Zn 41%, O 32%, C 25%"}, {"frequency_cm-1": 108, "symmetry": "Bg", "relative_intensity": null, "raman_active": true, "kinetic_energy": "O 74%, C 24%"}, {"frequency_cm-1": 118, "symmetry": "Ag", "relative_intensity": null, "raman_active": true, "kinetic_energy": "C 61%, O 38%", "motion": "shifts C₄O₄ groups"}, {"frequency_cm-1": 127, "symmetry": "Au (∥ b)", "relative_intensity": 2, "raman_active": false, "kinetic_energy": "Zn 78%, O 17%"}, {"frequency_cm-1": 130, "symmetry": "Bu (⊥ b)", "relative_intensity": 2, "raman_active": false, "kinetic_energy": "O 43%, Zn 29%, C 27%"}, {"frequency_cm-1": 141, "symmetry": "Au (∥ b)", "relative_intensity": 0, "raman_active": false, "kinetic_energy": "Zn 47%, O 30%, C 23%"}, {"frequency_cm-1": 142, "symmetry": "Bu (⊥ b)", "relative_intensity": 2, "raman_active": false, "kinetic_energy": "O 58%, Zn 33%"}, {"frequency_cm-1": 156, "symmetry": "Au (∥ b)", "relative_intensity": 0, "raman_active": false, "kinetic_energy": "O 80%", "motion": "shifts H₂O groups"}, {"frequency_cm-1": 161, "symmetry": "Bu (⊥ b)", "relative_intensity": 0, "raman_active": false, "kinetic_energy": "O 50%, Zn 36%"}, {"frequency_cm-1": 167, "symmetry": "Ag", "relative_intensity": null, "raman_active": true, "kinetic_energy": "O 89%"}, {"frequency_cm-1": 169, "symmetry": "Bg", "relative_intensity": null, "raman_active": true, "kinetic_energy": "O 65%, C 31%"}, {"frequency_cm-1": 174, "symmetry": "Bu (⊥ b)", "relative_intensity": 3, "raman_active": false, "kinetic_energy": "Zn 47%, O 39%"}, {"frequency_cm-1": 180, "symmetry": "Bg", "relative_intensity": null, "raman_active": true, "kinetic_energy": "O 79%, C 20%", "motion": "turns C₄O₄ groups"}, {"frequency_cm-1": 193, "symmetry": "Ag", "relative_intensity": null, "raman_active": true, "kinetic_energy": "O 79%, C 20%", "motion": "bends C₄O₄ groups"}, {"frequency_cm-1": 201, "symmetry": "Bg", "relative_intensity": null, "raman_active": true, "kinetic_energy": "O 86%"}, {"frequency_cm-1": 210, "symmetry": "Au (∥ b)", "relative_intensity": 1, "raman_active": false, "kinetic_energy": "O 59%, Zn 26%"}, {"frequency_cm-1": 210, "symmetry": "Ag", "relative_intensity": null, "raman_active": true, "kinetic_energy": "O 80%", "motion": "shifts H₂O groups"}, {"frequency_cm-1": 214, "symmetry": "Bg", "relative_intensity": null, "raman_active": true, "kinetic_energy": "O 59%, C 39%", "motion": "bends C₄O₄ groups"}, {"frequency_cm-1": 219, "symmetry": "Ag", "relative_intensity": null, "raman_active": true, "kinetic_energy": "O 76%, C 20%"}, {"frequency_cm-1": 222, "symmetry": "Bu (⊥ b)", "relative_intensity": 2, "raman_active": false, "kinetic_energy": "O 73%, C 17%"}, {"frequency_cm-1": 226, "symmetry": "Au (∥ b)", "relative_intensity": 0, "raman_active": false, "kinetic_energy": "O 72%, C 18%", "motion": "bends C₄O₄ groups"}, {"frequency_cm-1": 226, "symmetry": "Bu (⊥ b)", "relative_intensity": 4, "raman_active": false, "kinetic_energy": "O 58%, C 29%"}, {"frequency_cm-1": 232, "symmetry": "Bg", "relative_intensity": null, "raman_active": true, "kinetic_energy": "O 65%, C 26%"}, {"frequency_cm-1": 242, "symmetry": "Au (∥ b)", "relative_intensity": 1, "raman_active": false, "kinetic_energy": "O 66%, C 25%"}, {"frequency_cm-1": 251, "symmetry": "Bu (⊥ b)", "relative_intensity": 5, "raman_active": false, "kinetic_energy": "O 54%, C 31%"}, {"frequency_cm-1": 263, "symmetry": "Ag", "relative_intensity": null, "raman_active": true, "kinetic_energy": "O 56%, C 39%", "motion": "bends C₄O₄ groups"}, {"frequency_cm-1": 287, "symmetry": "Bg", "relative_intensity": null, "raman_active": true, "kinetic_energy": "O 54%, C 44%", "motion": "bends C₄O₄ groups"}, {"frequency_cm-1": 299, "symmetry": "Au (∥ b)", "relative_intensity": 0, "raman_active": false, "kinetic_energy": "O 62%, C 31%", "motion": "bends C₄O₄ groups"}, {"frequency_cm-1": 309, "symmetry": "Bu (⊥ b)", "relative_intensity": 0, "raman_active": false, "kinetic_energy": "O 51%, C 46%", "motion": "bends C₄O₄ groups"}, {"frequency_cm-1": 344, "symmetry": "Bg", "relative_intensity": null, "raman_active": true, "kinetic_energy": "O 78%", "motion": "shifts H₂O groups"}, {"frequency_cm-1": 359, "symmetry": "Ag", "relative_intensity": null, "raman_active": true, "kinetic_energy": "O 86%", "motion": "shifts H₂O groups"}, {"frequency_cm-1": 380, "symmetry": "Bu (⊥ b)", "relative_intensity": 0, "raman_active": false, "kinetic_energy": "O 73%, Zn 21%", "motion": "shifts H₂O groups"}, {"frequency_cm-1": 381, "symmetry": "Au (∥ b)", "relative_intensity": 2, "raman_active": false, "kinetic_energy": "O 69%, Zn 23%", "motion": "shifts H₂O groups"}, {"frequency_cm-1": 432, "symmetry": "Ag", "relative_intensity": null, "raman_active": true, "kinetic_energy": "O 85%", "motion": "bends C₄O₄ groups"}, {"frequency_cm-1": 447, "symmetry": "Au (∥ b)", "relative_intensity": 0, "raman_active": false, "kinetic_energy": "O 82%", "motion": "bends C₄O₄ groups"}, {"frequency_cm-1": 551, "symmetry": "Bu (⊥ b)", "relative_intensity": 5, "raman_active": false, "kinetic_energy": "H 92%", "motion": "turns H₂O groups"}, {"frequency_cm-1": 561, "symmetry": "Bg", "relative_intensity": null, "raman_active": true, "kinetic_energy": "H 90%", "motion": "turns H₂O groups"}, {"frequency_cm-1": 588, "symmetry": "Au (∥ b)", "relative_intensity": 29, "raman_active": false, "kinetic_energy": "H 93%", "motion": "turns H₂O groups"}, {"frequency_cm-1": 606, "symmetry": "Bu (⊥ b)", "relative_intensity": 18, "raman_active": false, "kinetic_energy": "H 69%, C 20%", "motion": "turns H₂O groups"}, {"frequency_cm-1": 615, "symmetry": "Ag", "relative_intensity": null, "raman_active": true, "kinetic_energy": "H 81%", "motion": "turns H₂O groups"}, {"frequency_cm-1": 628, "symmetry": "Au (∥ b)", "relative_intensity": 0, "raman_active": false, "kinetic_energy": "C 58%, O 28%", "motion": "bends C₄O₄ groups"}, {"frequency_cm-1": 632, "symmetry": "Bg", "relative_intensity": null, "raman_active": true, "kinetic_energy": "C 61%, O 38%", "motion": "bends C₄O₄ groups"}, {"frequency_cm-1": 637, "symmetry": "Ag", "relative_intensity": null, "raman_active": true, "kinetic_energy": "C 54%, O 32%", "motion": "bends C₄O₄ groups"}, {"frequency_cm-1": 643, "symmetry": "Bu (⊥ b)", "relative_intensity": 6, "raman_active": false, "kinetic_energy": "C 42%, O 34%, H 23%", "motion": "bends C₄O₄ groups"}, {"frequency_cm-1": 666, "symmetry": "Au (∥ b)", "relative_intensity": 1, "raman_active": false, "kinetic_energy": "H 78%", "motion": "turns H₂O groups"}, {"frequency_cm-1": 678, "symmetry": "Bg", "relative_intensity": null, "raman_active": true, "kinetic_energy": "H 48%, O 36%, C 16%"}, {"frequency_cm-1": 692, "symmetry": "Bu (⊥ b)", "relative_intensity": 12, "raman_active": false, "kinetic_energy": "O 60%, C 34%", "motion": "bends C₄O₄ groups"}, {"frequency_cm-1": 711, "symmetry": "Bg", "relative_intensity": null, "raman_active": true, "kinetic_energy": "H 51%, O 27%, C 22%"}, {"frequency_cm-1": 739, "symmetry": "Ag", "relative_intensity": null, "raman_active": true, "kinetic_energy": "H 89%", "motion": "turns H₂O groups"}, {"frequency_cm-1": 765, "symmetry": "Ag", "relative_intensity": null, "raman_active": true, "kinetic_energy": "H 52%, C 38%"}, {"frequency_cm-1": 768, "symmetry": "Au (∥ b)", "relative_intensity": 2, "raman_active": false, "kinetic_energy": "C 85%", "motion": "bends C₄O₄ groups"}, {"frequency_cm-1": 769, "symmetry": "Bu (⊥ b)", "relative_intensity": 3, "raman_active": false, "kinetic_energy": "C 84%", "motion": "bends C₄O₄ groups"}, {"frequency_cm-1": 778, "symmetry": "Bg", "relative_intensity": null, "raman_active": true, "kinetic_energy": "C 55%, H 33%", "motion": "bends C₄O₄ groups"}, {"frequency_cm-1": 781, "symmetry": "Ag", "relative_intensity": null, "raman_active": true, "kinetic_energy": "C 49%, H 35%, O 16%"}, {"frequency_cm-1": 797, "symmetry": "Bg", "relative_intensity": null, "raman_active": true, "kinetic_energy": "H 59%, C 26%", "motion": "turns H₂O groups"}, {"frequency_cm-1": 825, "symmetry": "Au (∥ b)", "relative_intensity": 0, "raman_active": false, "kinetic_energy": "H 75%, O 17%", "motion": "turns H₂O groups"}, {"frequency_cm-1": 844, "symmetry": "Bu (⊥ b)", "relative_intensity": 12, "raman_active": false, "kinetic_energy": "H 88%", "motion": "turns H₂O groups"}, {"frequency_cm-1": 881, "symmetry": "Ag", "relative_intensity": null, "raman_active": true, "kinetic_energy": "O 63%, C 25%"}, {"frequency_cm-1": 889, "symmetry": "Au (∥ b)", "relative_intensity": 0, "raman_active": false, "kinetic_energy": "O 58%, H 21%, C 20%"}, {"frequency_cm-1": 1057, "symmetry": "Bg", "relative_intensity": null, "raman_active": true, "kinetic_energy": "O 52%, C 48%", "motion": "stretches C–O symmetrically"}, {"frequency_cm-1": 1058, "symmetry": "Bu (⊥ b)", "relative_intensity": 0, "raman_active": false, "kinetic_energy": "O 52%, C 48%", "motion": "stretches C–O symmetrically"}, {"frequency_cm-1": 1369, "symmetry": "Bg", "relative_intensity": null, "raman_active": true, "kinetic_energy": "C 70%, O 29%", "motion": "stretches C–C"}, {"frequency_cm-1": 1379, "symmetry": "Bu (⊥ b)", "relative_intensity": 76, "raman_active": false, "kinetic_energy": "C 70%, O 29%", "motion": "stretches C–C"}, {"frequency_cm-1": 1399, "symmetry": "Ag", "relative_intensity": null, "raman_active": true, "kinetic_energy": "C 56%, O 43%"}, {"frequency_cm-1": 1408, "symmetry": "Au (∥ b)", "relative_intensity": 0, "raman_active": false, "kinetic_energy": "C 57%, O 42%", "motion": "stretches C–C"}, {"frequency_cm-1": 1554, "symmetry": "Ag", "relative_intensity": null, "raman_active": true, "kinetic_energy": "C 66%, O 29%", "motion": "stretches C–O antisymmetrically"}, {"frequency_cm-1": 1572, "symmetry": "Bu (⊥ b)", "relative_intensity": 61, "raman_active": false, "kinetic_energy": "H 44%, C 36%, O 20%"}, {"frequency_cm-1": 1572, "symmetry": "Au (∥ b)", "relative_intensity": 30, "raman_active": false, "kinetic_energy": "C 57%, O 25%, H 18%", "motion": "stretches C–O antisymmetrically"}, {"frequency_cm-1": 1588, "symmetry": "Bg", "relative_intensity": null, "raman_active": true, "kinetic_energy": "H 52%, C 31%, O 17%", "motion": "bends H₂O groups"}, {"frequency_cm-1": 1613, "symmetry": "Bu (⊥ b)", "relative_intensity": 9, "raman_active": false, "kinetic_energy": "H 49%, C 34%, O 17%"}, {"frequency_cm-1": 1629, "symmetry": "Au (∥ b)", "relative_intensity": 8, "raman_active": false, "kinetic_energy": "H 76%", "motion": "bends H₂O groups"}, {"frequency_cm-1": 1631, "symmetry": "Ag", "relative_intensity": null, "raman_active": true, "kinetic_energy": "H 87%", "motion": "bends H₂O groups"}, {"frequency_cm-1": 1636, "symmetry": "Bg", "relative_intensity": null, "raman_active": true, "kinetic_energy": "H 41%, C 38%, O 21%", "motion": "stretches C–O antisymmetrically"}, {"frequency_cm-1": 2282, "symmetry": "Ag", "relative_intensity": null, "raman_active": true, "kinetic_energy": "C 100%", "motion": "stretches C–C antisymmetrically"}, {"frequency_cm-1": 2282, "symmetry": "Au (∥ b)", "relative_intensity": 0, "raman_active": false, "kinetic_energy": "C 100%", "motion": "stretches C–C antisymmetrically"}, {"frequency_cm-1": 3441, "symmetry": "Ag", "relative_intensity": null, "raman_active": true, "kinetic_energy": "H 95%", "motion": "stretches O–H"}, {"frequency_cm-1": 3446, "symmetry": "Bu (⊥ b)", "relative_intensity": 59, "raman_active": false, "kinetic_energy": "H 95%", "motion": "stretches O–H"}, {"frequency_cm-1": 3446, "symmetry": "Au (∥ b)", "relative_intensity": 8, "raman_active": false, "kinetic_energy": "H 95%", "motion": "stretches O–H"}, {"frequency_cm-1": 3453, "symmetry": "Bg", "relative_intensity": null, "raman_active": true, "kinetic_energy": "H 95%", "motion": "stretches O–H"}, {"frequency_cm-1": 3526, "symmetry": "Ag", "relative_intensity": null, "raman_active": true, "kinetic_energy": "H 93%", "motion": "stretches O–H"}, {"frequency_cm-1": 3528, "symmetry": "Bu (⊥ b)", "relative_intensity": 100, "raman_active": false, "kinetic_energy": "H 93%", "motion": "stretches O–H antisymmetrically"}, {"frequency_cm-1": 3534, "symmetry": "Bg", "relative_intensity": null, "raman_active": true, "kinetic_energy": "H 93%", "motion": "stretches O–H"}, {"frequency_cm-1": 3543, "symmetry": "Au (∥ b)", "relative_intensity": 21, "raman_active": false, "kinetic_energy": "H 93%", "motion": "stretches O–H antisymmetrically"}]}, "structure": {"cell": {"a": 13.133, "b": 7.17, "c": 7.753, "beta": 123.65}, "sites": [["Zn", "4c", 0.25, 0.25, 0], ["H", "8f", 0.0268, 0.1862, 0.941], ["H", "8f", 0.1388, 0.0782, 0.1329], ["C", "8f", 0.0417, 0.3716, 0.3401], ["C", "8f", 0.1397, 0.3817, 0.5564], ["O", "8f", 0.1068, 0.1293, 0.9952], ["O", "8f", 0.1257, 0.2876, 0.6797], ["O", "8f", 0.2301, 0.4824, 0.6057]], "relaxed_in": "r²SCAN", "starting_structure": "a measured one from the Crystallography Open Database"}, "ground_state": {"method": "r²SCAN", "program": "dft", "energy_above_hull_meV_per_atom": 222, "magnetic_order": "none"}, "notes_on_the_results": {"notes": ["The Born charges, as means over directions and each element's atoms, are 2.53 for Zn, 0.61 for H, 0.85 for C and −1.40 for O. A line's dipole needn't follow from the mean Born charges, since their principal values run from 1.88 to 3.05 for Zn, from 0.25 to 1.14 for H, from −0.81 to 2.91 for C and from −2.70 to −0.61 for O."]}, "run_times": {"this_property": ["r²SCAN DFPT Γ-point phonons, permittivity and Born charges with their ground state (30 atoms, 36 k-points, further k-points of its own for the field's response): 70 s on 16 vCPUs (Intel Xeon)."]}}